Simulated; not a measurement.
{"formula": "Ni6Pt5Ge", "space_group": "Immm", "property": "relaxed structure and formation energy", "method": {"name": "r²SCAN", "program": "dft", "known_error": "On magnetic metals in our tests, it missed measured formation enthalpies by 0.08 eV per atom and volumes by 2% on average. Its competing phases and elements may have used any of our builds. Put on one zero, their energies agreed within 0.13 meV per atom in nine of ten, but about one magnetic run in fifty ended in another state."}, "notes": ["A learned potential took the relaxation's first steps, and DFT finished it. No distortion of lower symmetry was looked for, except any that an order of spins or orbitals brings, so the crystal may be unstable against one.", "The values with spin–orbit coupling rest on a further run, with no atom moved and the spins started along c. All the others leave it out.", "The hull is built from a list of measured and predicted phases of these elements, in the same method. Most of those were relaxed by a learned potential and then loosely by DFT, which in a few left the potential's cell as it was.", "In our tests the cohesive energies of 22 transition metals missed by 0.4 eV per atom on average, and a compound carries its elements' errors in proportion.", "The states at the Fermi level are averaged over about 0.1 eV.", "A label such as Ni1 counts that element's sites, in the structure's order.", "The formation energy is relative to ferromagnetic fcc Ni, fcc Pt and diamond Ge.", "Our list of phases has no other structure of this formula, so none was compared.", "r²SCAN can give a metal moments that are too large, or that the real one lacks, and can choose the wrong order."], "structure": {"cell": {"a": 3.772, "b": 7.339, "c": 11.24}, "sites": [["Ni", "4g", 0, 0.243, 0], ["Ni", "8l", 0, 0.2509, 0.3336], ["Pt", "2b", 0, 0.5, 0.5], ["Pt", "4i", 0, 0, 0.1696], ["Pt", "4j", 0.5, 0, 0.3433], ["Ge", "2c", 0.5, 0.5, 0]], "relaxed_in": "r²SCAN", "before_relaxation": {"source": "a calculated one from the Alexandria database", "space_group": "Immm", "cell": {"a": 3.804, "b": 7.396, "c": 11.34}, "sites": [["Ni", "4g", 0, 0.2458, 0], ["Ni", "8l", 0, 0.2503, 0.3338], ["Pt", "2b", 0, 0.5, 0.5], ["Pt", "4i", 0, 0, 0.1686], ["Pt", "4j", 0.5, 0, 0.3416], ["Ge", "2c", 0.5, 0.5, 0]]}}, "values": {"formation_energy_eV_per_atom": -0.148, "energy_above_hull_meV_per_atom": 37, "cohesive_energy_eV_per_atom": 5.16, "band_gap_eV": 0.0, "states_at_fermi_level_per_eV_per_atom": 1.11, "unenhanced_sommerfeld_coefficient_mJ_per_K2_per_mol_of_atoms": 2.62, "density_g_per_cm3": 14.94, "volume_Å3_per_atom": 12.97, "magnetic_order": "ferromagnetic", "kind_of_order_is_decided_in_this_method": true, "net_moment_μB_per_formula_unit": 5.86, "formation_energy_with_spin_orbit_eV_per_atom": -0.141, "band_gap_with_spin_orbit_eV": 0.0, "states_at_fermi_level_with_spin_orbit_per_eV_per_atom": 1.1, "dimensions_of_bonding": 3, "is_polar": false, "nearest_neighbours_Å": {"Ni–Pt": 2.58, "Pt–Ge": 2.58}, "neighbours": {"Ni1": "6 Pt (2 at 2.58, 2 at 2.60 and 2 at 2.61 Å), 4 Ni at 2.66 Å and 2 Ge at 2.67 Å [cuboctahedron]", "Ni2": "7 Pt at 2.61 to 2.70 Å, 1 Ge at 2.62 Å and 4 Ni at 2.66 Å [cuboctahedron]", "Pt1": "8 Ni (4 at 2.60 and 4 at 2.62 Å) and 4 Pt at 2.68 Å [cuboctahedron]", "Pt2": "8 Ni (4 at 2.61 and 4 at 2.63 Å) and 4 Pt (2 at 2.68 and 2 at 2.71 Å) [cuboctahedron]", "Pt3": "8 Ni (2 at 2.58, 4 at 2.64 and 2 at 2.70 Å), 2 Ge at 2.58 Å and 2 Pt at 2.71 Å [cuboctahedron]", "Ge": "4 Pt at 2.58 Å and 8 Ni (4 at 2.62 and 4 at 2.67 Å) [cuboctahedron]"}, "shortest_distances_of_other_pairs_Å": {"Ge–Ge": 3.77}, "lowest_mixture_of_other_formulas": [{"formula": "Ni3Pt", "space_group": "Pm-3m", "share_of_atoms": 0.5, "formation_energy_eV_per_atom": -0.09, "structure_is_from": "the Materials Project"}, {"formula": "Pt2Ge", "space_group": "I4/mmm", "share_of_atoms": 0.25, "formation_energy_eV_per_atom": -0.428, "structure_is_by_analogy": true}, {"formula": "NiPt", "space_group": "P4/mmm", "share_of_atoms": 0.25, "formation_energy_eV_per_atom": -0.132, "structure_is_from": "the Materials Project"}], "energy_above_that_mixture_meV_per_atom": 37}, "notes_on_the_results": {"notes": ["The relaxed crystal is itself among the listed phases, one from Alexandria."]}, "run_times": {"relaxation_and_ground_state": ["The learned potential PET-OMat, first guess at the structure, which DFT may not use (12 atoms): 10 s on 4 vCPUs (AMD EPYC).", "r²SCAN single point, 2 runs (12 atoms): 17 s (288 k-points, light settings) and 19 s (72 k-points, spin-polarised) on 4 vCPUs (AMD EPYC).", "r²SCAN single point, 20 runs (spin-polarised): from 11 s (12 atoms, 288 k-points, light settings) to 45 s (24 atoms, 144 k-points, light settings) on 16 vCPUs (AMD EPYC), summing to 7.7 min.", "r²SCAN relaxation, 4 runs (spin-polarised): from 22 s (12 atoms, 288 k-points, 6 steps) to 73 s (24 atoms, 120 k-points, 5 steps) on 16 vCPUs (AMD EPYC), summing to 3.0 min.", "r²SCAN single point with band energies (12 atoms, 675 k-points, bands at 233 k-points, spin-polarised): 44 s on 16 vCPUs (AMD EPYC).", "r²SCAN single point with density of states (12 atoms, 135 k-points, 1,080-point k-mesh for the density of states, spin-polarised): 19 s on 16 vCPUs (AMD EPYC).", "r²SCAN+SOC single point with density of states (12 atoms, 135 k-points, 1,080-point k-mesh for the density of states): 63 s on 16 vCPUs (AMD EPYC).", "Together these used 3.5 vCPU-hours."]}}